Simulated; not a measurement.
{"material": "amorphous B₅₇Si₄₃ oxide", "family": "silicate glasses and oxynitrides", "design": {"base": "B", "second": "Si", "second_percent": 43, "third": null, "third_percent": 0, "fourth": null, "fourth_percent": 0, "nitrogen": 0}, "nominal_atomic_percent": {"B": 20.99, "O": 63.17, "Si": 15.84}, "method": "One cell of this glass, which learned potentials quenched from the melt and DFT then relaxed. One cell's values scatter about the glass's. Springs kept the hot anions from pairing. So fast a quench leaves more disorder than a real glass has, and the composition may really crystallise or unmix. VASP then calculated the cells in r²SCAN+rVV10 at one k-point, without spin. A learned potential proposes how the ions follow a strain or a field, and directions in which it slides are pinned. That can leave one cell's modulus a fifth too high. The moduli are Voigt's averages, an upper bound. Neighbours are counted within 1.32 times the cation's usual distance to its three nearest anions, and their means are over the cations. The mean bond length averages each kind of bond's median. The formation energy is from the elements' crystals and molecules, with no correction. The electrons' responses are plain r²SCAN's. The spectrum is of independent electrons on a finer mesh, with the empty bands raised by HSE06's shift. Tauc's line is fitted where α is 30,000 to 200,000 per cm, and no gap is given where it ends well below the cells' lowest transitions. The index is at 633 nm, from ε∞ in a finite field, with that spectrum's dispersion.", "check_against_measurements": {"summary": "Against measurements on dense films and bulk glasses of oxides and oxynitrides, this method's mean error, and its root-mean-square error in a change, were: density 1% low and 5% (45 cases); Young's modulus 18% low and 21% (29 cases); index 1% high and 3% (34 cases); dielectric constant κ 3% low and 37% (76 cases); Tauc gap 13% low and 23% (31 cases, and 1 with no value). Over amorphous materials of all sorts, they were 1% high and 2% for 50 bond lengths, and 1% high and 13% for 53 coordination numbers. No formation energy or thermal conductivity was compared.", "properties": {"density": {"bar": "met", "least_change_taken_as_resolved": "12%"}, "Young's modulus": {"bar": "missed, with an error in a change of 21% (23% among films), against a bar of 11% and 64% for predicting no change", "least_change_taken_as_resolved": "26%"}, "refractive index": {"bar": "missed, with an error in a change of 4.1% among films, against a bar of 3.5% and 19% for predicting no change", "least_change_taken_as_resolved": "7%"}, "dielectric constant κ": {"bar": "missed, with an error in a change of 37% (45% among films), against a bar of 15% and 90% for predicting no change", "least_change_taken_as_resolved": "57%"}, "Tauc gap": {"bar": "missed, with an error in a change of 23%, against a bar of 9% and 39% for predicting no change", "least_change_taken_as_resolved": "26%"}, "mean bond length": {"bar": "missed, with an error in a change of 2.7% among films, against a bar of 2% and 22% for predicting no change", "least_change_taken_as_resolved": "4%"}, "mean coordination number": {"bar": "missed, with an error in a change of 13% (15% among films), against a bar of 10% and 69% for predicting no change", "least_change_taken_as_resolved": "17%"}}}, "atoms_in_the_cell": {"B": 20, "O": 62, "Si": 16}, "density_g_per_cm3": 1.962, "youngs_modulus_gpa": 32.942, "mean_coordination": 3.417, "mean_bond_length_angstrom": 1.498, "formation_energy_ev_per_atom": -2.71, "static_dielectric_constant": 3.447, "refractive_index": 1.448, "tauc_gap_ev": 8.241, "bulk_modulus_gpa": 18.558, "shear_modulus_gpa": 13.678, "electronic_dielectric_constant": 2.076, "hse06_gap_between_levels_at_gamma_ev": 7.467, "failures": [], "structure_from_the_learned_potential": {"cubic_cell_side_angstrom": 11.257, "positions_angstrom": {"B": [[0.667, 8.0, 1.386], [5.889, 1.17, 7.038], [2.367, 6.564, 10.302], [10.284, 0.613, 6.792], [1.544, 6.321, 6.954], [7.785, 8.711, 0.68], [4.642, 3.006, 8.434], [6.578, 7.561, 10.147], [8.42, 5.66, 2.733], [4.677, 1.125, 10.779], [11.043, 2.552, 0.155], [0.074, 3.772, 9.174], [2.31, 3.964, 8.001], [8.217, 1.634, 4.276], [1.604, 10.062, 6.172], [0.708, 8.31, 10.231], [5.41, 3.414, 10.785], [11.01, 2.826, 6.139], [5.817, 6.07, 8.28], [6.081, 8.479, 5.792]], "O": [[5.691, 4.363, 0.463], [0.455, 10.896, 3.557], [6.893, 9.752, 0.708], [2.398, 10.801, 5.346], [1.24, 0.459, 9.46], [5.084, 3.602, 4.989], [9.18, 4.526, 2.747], [2.396, 7.352, 6.687], [10.311, 1.978, 6.95], [5.486, 2.003, 8.026], [2.999, 10.413, 2.845], [4.75, 8.366, 6.06], [5.581, 2.083, 11.098], [10.096, 2.679, 1.12], [4.667, 5.1, 2.839], [5.635, 8.552, 10.027], [4.108, 5.985, 5.269], [2.113, 5.116, 7.301], [4.307, 9.257, 0.926], [8.943, 5.973, 6.789], [8.91, 6.787, 3.341], [7.203, 5.75, 2.092], [10.619, 4.12, 5.979], [5.291, 0.85, 5.812], [1.808, 10.125, 7.519], [9.65, 9.231, 4.017], [4.998, 3.772, 9.531], [6.523, 6.442, 9.384], [0.485, 9.412, 5.695], [7.252, 5.097, 4.886], [0.211, 6.498, 6.817], [5.077, 11.108, 10.52], [3.358, 1.489, 10.71], [7.623, 0.41, 4.281], [6.593, 3.393, 2.896], [0.915, 1.812, 0.4], [1.346, 3.409, 8.793], [2.768, 5.495, 10.725], [10.014, 0.1, 5.553], [0.269, 3.357, 3.176], [1.872, 7.67, 9.785], [4.581, 6.552, 7.949], [2.28, 1.565, 3.537], [10.558, 11.048, 7.836], [6.978, 7.475, 6.006], [8.824, 8.721, 1.545], [2.064, 10.653, 0.41], [10.576, 4.716, 8.533], [9.263, 1.953, 3.474], [7.659, 2.573, 5.138], [6.549, 9.639, 5.28], [0.116, 7.914, 0.132], [11.149, 7.807, 2.468], [0.888, 2.389, 5.518], [6.472, 5.267, 7.368], [1.99, 8.299, 1.539], [7.088, 0.434, 7.066], [0.177, 9.295, 9.501], [10.76, 3.182, 10.244], [3.477, 3.278, 7.794], [2.573, 4.097, 4.208], [7.63, 7.684, 11.029]], "Si": [[6.01, 4.643, 2.013], [10.375, 5.316, 7.044], [7.431, 5.946, 6.251], [1.514, 2.884, 4.086], [9.598, 8.138, 2.825], [6.668, 11.208, 5.518], [2.844, 9.665, 1.433], [10.005, 3.147, 2.653], [5.478, 9.701, 11.17], [1.901, 0.805, 10.875], [6.631, 3.634, 4.514], [4.07, 4.692, 4.312], [10.746, 10.195, 4.674], [0.642, 10.53, 8.562], [2.035, 11.249, 3.824], [3.972, 7.011, 6.505]]}}, "structure_relaxed_by_dft": {"cubic_cell_side_angstrom": 11.194, "positions_angstrom": {"B": [[0.63, 8.081, 1.243], [5.805, 1.142, 6.875], [2.149, 6.221, 10.058], [10.1, 0.598, 6.93], [1.554, 6.342, 6.832], [7.799, 8.721, 0.696], [4.591, 2.985, 8.296], [6.562, 7.476, 10.177], [8.487, 5.582, 2.619], [4.61, 1.048, 10.452], [11.105, 2.737, 0.094], [0.042, 3.887, 9.059], [2.258, 3.948, 7.877], [8.26, 1.605, 4.208], [1.503, 9.988, 6.419], [0.44, 7.91, 10.083], [5.342, 3.367, 10.657], [10.902, 2.794, 6.156], [5.835, 6.065, 8.232], [6.024, 8.464, 5.621]], "O": [[5.656, 4.279, 0.433], [0.395, 10.852, 3.803], [6.899, 9.755, 0.698], [2.336, 10.69, 5.598], [0.917, 0.129, 9.935], [5.168, 3.598, 5.009], [9.226, 4.434, 2.667], [2.411, 7.386, 6.633], [10.218, 1.963, 6.999], [5.419, 1.97, 7.871], [2.85, 10.067, 3.133], [4.735, 8.37, 6.037], [5.409, 2.025, 10.964], [10.203, 2.58, 1.098], [4.709, 5.042, 2.837], [5.528, 8.379, 10.156], [4.125, 5.966, 5.256], [2.115, 5.162, 7.272], [4.336, 9.374, 1.104], [8.918, 6.085, 6.665], [9.03, 6.712, 3.171], [7.243, 5.656, 2.022], [10.452, 4.064, 5.927], [5.236, 0.882, 5.612], [1.654, 10.097, 7.773], [9.569, 9.109, 4.12], [4.993, 3.751, 9.387], [6.558, 6.402, 9.341], [0.377, 9.353, 5.922], [7.316, 5.068, 4.793], [0.247, 6.471, 6.527], [5.056, 10.965, 10.346], [3.324, 1.368, 10.06], [7.591, 0.423, 4.128], [6.613, 3.319, 2.862], [1.18, 2.239, 0.204], [1.246, 3.376, 8.608], [2.721, 5.273, 10.559], [9.786, 0.033, 5.717], [0.392, 3.285, 3.178], [1.473, 7.189, 9.472], [4.586, 6.542, 7.927], [2.332, 1.435, 3.695], [10.337, 11.017, 8.025], [6.933, 7.466, 5.782], [8.845, 8.785, 1.558], [2.43, 0.023, 0.867], [10.55, 4.878, 8.412], [9.346, 1.895, 3.459], [7.725, 2.538, 5.095], [6.44, 9.6, 5.018], [0.029, 7.527, 0.137], [0.019, 8.06, 2.446], [0.88, 2.385, 5.582], [6.478, 5.312, 7.266], [1.855, 8.655, 1.052], [6.986, 0.363, 6.907], [11.091, 8.961, 9.451], [10.669, 3.431, 10.199], [3.423, 3.268, 7.671], [2.649, 4.004, 4.262], [7.646, 7.657, 11.017]], "Si": [[6.028, 4.568, 1.971], [10.317, 5.359, 6.884], [7.416, 5.976, 6.124], [1.579, 2.799, 4.156], [9.624, 8.153, 2.812], [6.598, 11.148, 5.328], [2.861, 9.823, 1.546], [10.079, 3.074, 2.621], [5.45, 9.651, 11.169], [1.959, 0.956, 10.832], [6.694, 3.598, 4.474], [4.125, 4.652, 4.325], [10.594, 10.1, 4.855], [0.403, 10.347, 8.773], [1.999, 11.082, 4.054], [3.981, 7.008, 6.483]]}}, "run_times": ["melt and quench on the learned potential PET-MAD-S 1.6, 6 runs (98 to 103 atoms): 3,019 to 7,441 s each on 4 vCPUs (AMD EPYC, Intel Xeon).", "r²SCAN+rVV10 relaxation in VASP, 6 runs (98 to 103 atoms): 273 to 1,278 s each on 16 vCPUs (AMD EPYC, Intel Xeon).", "r²SCAN response to a field in VASP, 4 runs (98 to 103 atoms): 840 to 1,864 s each on 16 vCPUs (AMD EPYC, Intel Xeon).", "r²SCAN response to a field in VASP (again, by damped steps, as the Born charges had missed their sum rule), 3 runs (98 to 103 atoms): 947 to 5,569 s each on 16 vCPUs (AMD EPYC, Intel Xeon).", "r²SCAN+rVV10 force constants in VASP, 4 runs (98 to 103 atoms): 379 to 1,531 s each on 16 vCPUs (AMD EPYC, Intel Xeon).", "r²SCAN+rVV10 elastic constants in VASP, 5 runs (98 to 103 atoms): 653 to 1,144 s each on 16 vCPUs (AMD EPYC, Intel Xeon).", "HSE06 levels in VASP, 4 runs (98 to 103 atoms): 123 to 183 s each on 16 vCPUs (AMD EPYC, Intel Xeon).", "r²SCAN optical spectrum in VASP, 4 runs (98 to 103 atoms): 406 to 687 s each on 16 vCPUs (AMD EPYC, Intel Xeon).", "r²SCAN+rVV10 elastic constants in VASP, with no result: 705 s on 16 vCPUs (AMD EPYC)."]}